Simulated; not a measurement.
{"formula": "IrTe2", "space_group": "C2", "property": "optical response and colour of a metal", "method": {"name": "r²SCAN+rVV10", "program": "dft", "known_error": "In our tests on 21 metals, its reflectance near 633 nm missed the measured one by 4 percentage points in the median, but by 19 to 28 in copper, TiN and AuAl₂, and in an earlier test by 38 in VN."}, "notes": ["The spectrum is that of independent particles, without local fields or spin–orbit coupling. The free electrons' damping isn't calculated, but taken as 0.1 eV. The transitions between bands are smeared by 0.1 eV, and their lifetimes, which would smooth peaks and dips, are left out.", "A reflectance is a flat surface's at normal incidence, and the colour is that of its mirror reflection in daylight. They and ε are means over polarisations. The film is free-standing and has that mean ε, and the sunlight is AM1.5G. The sphere is far smaller than the wavelength, and a value for a range is a mean over photon energy. The dip is the lowest clear local minimum from 390 to 750 nm, and its place is only rough.", "Local fields would change ε most for light polarised perpendicular to its layers.", "The lowest plasmon is taken as the first energy at which ε₁ rises through zero with an ε₂ under 2, or under 5 if that zero is sharp. The strongest peak of energy loss can lie far higher. Over 8 eV ε₁ often grazes zero, so the plasmon can be many eV wide, and another zero could have counted. Its energy hasn't been tested against measurement.", "The remaining notes are on the crystal's structure and ground state.", "A real form can lie above another if it is made at high pressure or temperature. DFT can also misrank two forms, as r²SCAN puts rutile above anatase, and hcp Co above bcc."], "structure": {"cell": {"a": 12.864, "b": 3.981, "c": 22.843, "beta": 92.22}, "sites": [["Ir", "2a", 0, 0, 0], ["Ir", "2b", 0, 0.3433, 0.5], ["Ir", "4c", 0.1333, 0.8409, 0.3725], ["Ir", "4c", 0.1359, 0.5109, 0.8687], ["Ir", "4c", 0.2296, 0.8332, 0.7581], ["Te", "4c", 0.0017, 0.3422, 0.6156], ["Te", "4c", 0.0023, 0.0042, 0.1159], ["Te", "4c", 0.0961, 0.3423, 0.7578], ["Te", "4c", 0.1326, 0.84, 0.2574], ["Te", "4c", 0.1335, 0.499, 0.9863], ["Te", "4c", 0.1363, 0.8431, 0.4891], ["Te", "4c", 0.2309, 0.5021, 0.1313], ["Te", "4c", 0.2322, 0.8415, 0.6398]], "relaxed_in": "r²SCAN+rVV10", "starting_structure": "a measured one from the Crystallography Open Database"}, "values": {"unscreened_plasma_energy_of_free_electrons_eV": 2.98, "least_unscreened_plasma_energy_over_polarisations_eV": 1.27, "polarisation_of_plasmon_and_onset": "in the direction in which the crystal conducts best", "lowest_plasmon_eV": 19.8, "interband_onset_eV": null, "reflectance_percent": {"450 nm": 50, "550 nm": 47, "633 nm": 47, "650 nm": 47}, "permittivity_at_633_nm": {"ε1": 7.0, "ε2": 18}, "dip_in_reflectance": {"wavelength_nm": 560, "reflectance_percent": 47}, "interband_ε2": {"0.5 eV": 34, "0.75 eV": 28, "1 eV": 28, "1.25 eV": 19, "1.5 eV": 18, "2 eV": 17, "3 eV": 17, "5 eV": 9.1}, "colour_CIELAB": {"L*": 74, "a*": 1, "b*": -3, "C*": 3}, "sunlight_absorbed_by_an_opaque_piece_percent": 49, "daylight_through_a_10_nm_film_percent": 25, "width_of_hyperbolic_range_eV": 0.0, "absorption_of_a_small_sphere_in_water_um2_per_um3": {"400 to 700 nm": 12, "700 to 1350 nm": 5.7}, "mean_interband_ε2_from_800_to_2500_nm": 25}, "measured": ["Measured on IrTe2 (P-3m1): plasma energy 4.84 eV (single crystal, in the basal plane, 300 K, reflectance)."], "ground_state": {"method": "r²SCAN+rVV10", "program": "dft", "energy_above_hull_meV_per_atom": 32, "magnetic_order": "none"}, "notes_on_the_results": {"notes": ["The free electrons' plasma energy is 2.98 eV (4.1 along b, 2.9 at 6° from a and 1.3 nearly perpendicular to the ab plane). The plasmon is given for light polarised in the direction in which the crystal conducts best. That polarisation's ε₁ first rises through zero at 1.25 eV, but with an ε₂ of 17 that is too damped to count as a plasmon. The lowest zero that is sharp, or has little loss, is the plasmon at 19.80 eV.", "For light polarised in the direction in which the crystal conducts best, the ε₂ of the transitions between bands is already over 1 at 0.3 eV, the lowest energy that is looked at, so no onset is given. A clear window, in which it stays under 1 just above the plasmon, is looked for only where the plasmon lies under 5 eV.", "At 633 nm, depending on the polarisation, the reflectance runs from 42 to 50%, a contrast of 7 points by the unrounded values.", "The absorption of a small sphere of it in water has no strong, clear peak between 0.5 and 5 eV, but rises to 50 μm² per μm³ by 5 eV. The sphere's plasmon needs ε₁ near −3.5 and a small ε₂.", "From 2.78 eV to 5.55 eV, ε₁ is negative for one polarisation and positive for another, and that is the widest of several such stretches. But to count as hyperbolic it has to be larger in size than ε₂ in both, and no such range is 0.05 eV wide. Within that stretch it comes nearest at 3.96 eV, where ε is −2.7 + 9.5i at 26° from c and 2.5 + 7.9i at 28° from a.", "The remaining notes are on the crystal's structure and ground state.", "The crystal lies 32 meV per atom above another structure of this formula, one from the Materials Project in space group C2/m."]}, "run_times": {"this_property": ["r²SCAN+rVV10 single point with independent-particle optics (24 atoms, 108 k-points, 400 bands, k·p interpolation between the k-points): 8.0 min on 16 vCPUs (Intel Xeon)."]}}